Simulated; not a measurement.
{"formula": "CaYZnIn", "space_group": "F-43m", "property": "orbital make-up of the electronic states", "method": {"name": "r²SCAN, with Löwdin's projections of the states", "program": "our DFT code", "known_error": "In our tests on 61 crystals, our DFT code and VASP agreed within 0.05 eV on a centre and 1 point on a share nine times in ten, but another choice of orbitals often changes a share by 10 to 60% of itself, and typically moves a centre by 0.1 eV, or by 0.3 for an early metal's d and 0.7 for a metal's p."}, "notes": ["Our DFT code projects the states on free atoms' orbitals, made orthogonal by Löwdin's method, and our own script averages over energy, so counts and shares are approximate.", "A shell's centre is the mean energy of the middle 80% of its filled states, over all its element's atoms, and its marks are the means around their 10% and 90% points. Its count includes its share of the bonds, so a formally empty shell has one too.", "In our tests against measurement (in arXiv:1505.05245 and arXiv:2007.11150), r²SCAN put the d states of Zn and Cd 1.6 to 3.2 eV too high.", "Energies are from the Fermi level, and states are counted down to −17 eV. A shell may have gaps between its marks, so its centre is a mean and needn't be a level. Weight in a distant band can pull a mark far out, and the centre too.", "Densities of states are of both spins, and are converged to about 5%, except beside narrow peaks and in dips. Those at the Fermi level are averaged over about 0.1 eV, so beside a steep edge they take in its tail.", "The rest of the states lies in shells that aren't named, such as most elements' outer s, or in no orbital, as between the atoms. Most metals' empty p shells aren't projected on, so their neighbours' counts and shares take in part of that weight.", "The empty d shell of Ca is projected on for the shares, and not for the counts.", "The d shells of Ca and Y are wide enough to take in part of the neighbours' states, so their weight in the filled states and at the Fermi level can be too high.", "These states are calculated without spin–orbit coupling, which would split In 5p."], "structure": {"cell": {"a": 7.412}, "sites": [["Ca", "4a", 0, 0, 0], ["Y", "4b", 0.5, 0.5, 0.5], ["Zn", "4c", 0.25, 0.25, 0.25], ["In", "4d", 0.75, 0.75, 0.75]], "relaxed_in": "r²SCAN", "starting_structure": "a calculated one from the Alexandria database"}, "values": {"filled_shells": {"Y 4d": {"electrons_per_atom": 2.3, "centre_eV": -1.92, "lower_mark_eV": -5.0, "upper_mark_eV": -0.4}, "Zn 3d": {"electrons_per_atom": 10.0, "centre_eV": -7.37, "lower_mark_eV": -7.4, "upper_mark_eV": -7.3}, "In 5s": {"electrons_per_atom": 1.4, "centre_eV": -5.73, "lower_mark_eV": -7.0, "upper_mark_eV": -3.6}, "In 5p": {"electrons_per_atom": 3.1, "centre_eV": -1.74, "lower_mark_eV": -4.2, "upper_mark_eV": -0.6}}, "states_at_the_fermi_level_per_eV_per_atom": 0.4, "mean_states_per_eV_per_atom_in_ranges_from_the_fermi_level": {"−1.5 to 0 eV": 0.55, "−0.3 to 0 eV": 0.27, "0 to 0.3 eV": 0.55, "0 to 1.5 eV": 0.75}, "shares_at_the_fermi_level_percent": {"Y 4d": 40, "Ca 3d": 27, "In 5p": 11, "In 5s": 1, "the rest": 20}, "states_at_the_fermi_level_per_eV_per_atom_of_its_element": {"Ca 3d": 0.44, "Y 4d": 0.65, "Zn 3d": 0.005, "In 5s": 0.02, "In 5p": 0.18}}, "ground_state": {"method": "r²SCAN", "program": "our DFT code", "energy_above_hull_meV_per_atom": 50, "magnetic_order": "none"}, "notes_on_the_results": {"notes": ["Within 1.5 eV of the Fermi level the density of states, per eV and atom and averaged over about 0.1 eV, is highest (1.73) at +1.45 eV. Within 1.5 eV of the Fermi level it is lowest (0.25) at −0.20 eV."]}, "run_times": {"this_property": ["Our DFT code, r²SCAN single point with density of states, 2 runs (4 atoms, 8×8×8 k-mesh, 15×15×15 k-mesh for the density of states): 23 to 28 s each on 4 vCPUs (Intel Xeon).", "Of these, the runs added for the analysis of the shells (methods run: r²SCAN) used 92 vCPU-seconds.", "Of these, the runs added for the analysis of the Fermi level (methods run: r²SCAN) used 1.9 vCPU-minutes.", "A calculation may also rest on runs that weren't added for it."]}}